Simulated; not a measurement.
{"formula": "HgPuV2O8", "space_group": "C2/m", "property": "magnetic ground state among collinear orders", "method": {"name": "r²SCAN+U (U = 1 eV on Pu and 1 eV on V)", "program": "dft", "known_error": "Our tests don't give its error for the magnetic order of a compound of Np or Pu, and it can choose the wrong order, or give one to a crystal that really has none."}, "notes": ["The moments are spins alone, and a site's is that within a sphere whose radius is about 0.4 of its atom's shortest bond.", "The values with spin–orbit coupling rest on a further run, with no atom moved and the spins started along c. All the others leave it out. A small change in an actinide's spin doesn't show that the coupling matters little.", "The moments on plutonium are the spins alone, without the orbital moment, which opposes the spin and is usually as large or larger. The real moments on plutonium, and their order, may be quite different, or they may vanish."], "caution": "Some of these results are doubtful; see the notes after them.", "values": {"magnetic_order": "ferromagnetic", "kind_of_order_is_decided_in_this_method": false, "net_moment_μB_per_formula_unit": 4.0, "magnetisation_T": 0.23, "site_moments_μB": {"Pu": 3.55}, "with_spin_orbit": {"sizes_of_spin_moments_μB": {"Pu": 3.36}, "net_spin_moment_μB_per_formula_unit": 3.83}, "without_it_on_the_same_k_points": {"sizes_of_spin_moments_μB": {"Pu": 3.55}, "net_spin_moment_μB_per_formula_unit": 4.0}, "list_of_orders": [{"order": "spins opposed in none of the Pu–Pu pairs at 5.39 Å and all at 7.73 Å", "energy_meV_per_magnetic_atom": 0.0}, {"order": "parallel spins", "energy_meV_per_magnetic_atom": 0}, {"order": "spins opposed in 1/4 of the Pu–Pu pairs at 5.39 Å and none at 7.73 Å", "energy_meV_per_magnetic_atom": 1.2}, {"order": "spins opposed in half of the Pu–Pu pairs at 5.39 Å and all at 7.73 Å", "energy_meV_per_magnetic_atom": 2.4}, {"order": "spins opposed in all of the Pu–Pu pairs at 5.39 Å and none at 7.73 Å", "energy_meV_per_magnetic_atom": 3.3}]}, "structure": {"cell": {"a": 9.04, "b": 5.863, "c": 7.729, "beta": 97.35}, "sites": [["Hg", "2a", 0, 0, 0], ["Pu", "2c", 0, 0, 0.5], ["V", "4i", 0.3354, 0, 0.2743], ["O", "4i", 0.2204, 0, 0.0814], ["O", "4i", 0.2365, 0, 0.4447], ["O", "8j", 0.0545, 0.258, 0.71]], "relaxed_in": "r²SCAN+U (U = 1 eV on Pu and 1 eV on V)", "starting_structure": "a calculated one from the Alexandria database"}, "ground_state": {"method": "r²SCAN+U", "program": "dft", "energy_above_hull_meV_per_atom": 28}, "notes_on_the_results": {"notes": ["By their coarse meshes of k-points, the list's energies can be several meV off.", "The magnetic order is undecided, since the lowest states are too close to rank with confidence. One of them has opposed spins and no net moment, and the values are for another.", "This is the lowest state found from seven collinear starts. The list's distances and energies, per Pu, are from rougher runs with fewer k-points, on the structure relaxed from parallel spins. With the full k-points, and relaxed only where that promised a gain, the best other state lies within 0.1 meV per Pu of it. The gap depends on the order: in r²SCAN+U and on the same k-points, another state, with opposed spins and no net moment, has a gap that is 0.06 eV wider. The list leaves out further states, from +2.5 up.", "The electrons with a U may settle in several states, and this is the lowest that a search found in this cell."]}}